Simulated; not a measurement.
{"formula": "LiFePO4", "space_group": "Pnma", "property": "a calculation that gave no result", "of": {"calculation": "magnetocrystalline anisotropy", "settings": {"functional": "r2SCAN", "self-consistent": false}}, "method": {"name": "magnetocrystalline anisotropy, for the crystal as relaxed in r²SCAN+U (U = 2.5 eV on Fe)", "program": "dft"}, "notes": ["The remaining notes are on the crystal's structure and ground state.", "In our tests on oxides, the gap in r²SCAN with a U missed measured ones by 0.5 eV on average, and was about as often too wide as too narrow.", "r²SCAN+U can choose the wrong magnetic order, or give one to a crystal that really has none."], "structure": {"cell": {"a": 10.318, "b": 6.01, "c": 4.688}, "sites": [["Li", "4a", 0, 0, 0], ["Fe", "4c", 0.2186, 0.25, 0.4717], ["P", "4c", 0.4063, 0.25, 0.9169], ["O", "4c", 0.044, 0.25, 0.7102], ["O", "4c", 0.4051, 0.25, 0.2419], ["O", "8d", 0.1651, 0.5462, 0.2844]], "relaxed_in": "r²SCAN+U (U = 2.5 eV on Fe)", "starting_structure": "a measured one from the Crystallography Open Database"}, "ground_state": {"method": "r²SCAN+U", "program": "dft", "energy_above_hull_meV_per_atom": 0, "magnetic_order": "antiferromagnetic"}, "notes_on_the_results": {"notes": ["The anisotropy is not settled, since the spins' response to spin–orbit coupling comes out unstable. An unstable response may be the method's fault, or the calculated collinear order may be no minimum."]}, "run_times": {"this_calculation": ["r²SCAN single point with force-theorem magnetic anisotropy, stopped by an error, 3 runs (28 atoms, 32 k-points, spin-polarised): 64 to 89 s each on 16 vCPUs (AMD EPYC), summing to 3.8 min."]}}